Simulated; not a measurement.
{"formula": "Pd5Zn2Sb", "space_group": "Fmm2", "property": "optical response and colour of a metal", "method": {"name": "r²SCAN", "program": "dft", "known_error": "In our tests on 21 metals, its reflectance near 633 nm missed the measured one by 4 percentage points in the median, but by 19 to 28 in copper, TiN and AuAl₂, and in an earlier test by 38 in VN."}, "notes": ["The spectrum is that of independent particles, without local fields or spin–orbit coupling. The free electrons' damping isn't calculated, but taken as 0.1 eV. The transitions between bands are smeared by 0.1 eV, and their lifetimes, which would smooth peaks and dips, are left out.", "A reflectance is a flat surface's at normal incidence, and the colour is that of its mirror reflection in daylight. They and ε are means over polarisations. The film is free-standing and has that mean ε, and the sunlight is AM1.5G. The sphere is far smaller than the wavelength, and a value for a range is a mean over photon energy.", "The lowest plasmon is taken as the first energy at which ε₁ rises through zero with an ε₂ under 2, or under 5 if that zero is sharp."], "structure": {"cell": {"a": 5.662, "b": 9.204, "c": 9.407}, "sites": [["Pd", "4a", 0, 0, 0], ["Pd", "8b", 0.25, 0.25, 0.0621], ["Pd", "8d", 0.2421, 0, 0.2548], ["Zn", "8c", 0, 0.2376, 0.8072], ["Sb", "4a", 0, 0, 0.5078]], "relaxed_in": "r²SCAN", "starting_structure": "a calculated one from the Alexandria database"}, "values": {"unscreened_plasma_energy_of_free_electrons_eV": 3.92, "least_unscreened_plasma_energy_over_polarisations_eV": 3.32, "polarisation_of_plasmon_and_onset": "along b", "lowest_plasmon_eV": null, "interband_onset_eV": null, "reflectance_percent": {"450 nm": 53, "550 nm": 56, "633 nm": 61, "650 nm": 62}, "permittivity_at_633_nm": {"ε1": -6.4, "ε2": 17}, "interband_ε2": {"0.5 eV": 129, "0.75 eV": 76, "1 eV": 36, "1.25 eV": 28, "1.5 eV": 23, "2 eV": 17, "3 eV": 10, "5 eV": 6.3}, "plasmonic_quality_−ε1/ε2_at_633_nm": 0.37, "colour_CIELAB": {"L*": 80, "a*": 1, "b*": 4, "C*": 4}, "sunlight_absorbed_by_an_opaque_piece_percent": 36, "daylight_through_a_10_nm_film_percent": 27, "width_of_hyperbolic_range_eV": 0.0, "absorption_of_a_small_sphere_in_water_um2_per_um3": {"400 to 700 nm": 20, "700 to 1350 nm": 4.9}, "mean_interband_ε2_from_800_to_2500_nm": 52}, "ground_state": {"method": "r²SCAN", "program": "dft", "energy_above_hull_meV_per_atom": 107, "magnetic_order": "none"}, "notes_on_the_results": {"notes": ["The free electrons' plasma energy is 3.92 eV (3.3 along a, 4.5 along b and 3.9 along c). The plasmon is given for light polarised along b, where the crystal conducts best. That polarisation's ε₁ first rises through zero at 4.59 eV, but with an ε₂ of 6.6 that is too damped to count as a plasmon. That polarisation has no plasmon up to 24 eV.", "For light polarised along b, the ε₂ of the transitions between bands is already over 1 at 0.3 eV, the lowest energy that is looked at, so no onset is given.", "At 633 nm, by axis, ε is −1.4 + 20i along a, −9.9 + 14i along b and −7.9 + 17i along c. Depending on the polarisation, it reflects 55% along a, 65% along b and 62% along c, a contrast of 10 points.", "The absorption of a small sphere of it in water has no strong, clear peak between 0.5 and 5 eV, but rises to 67 μm² per μm³ by 5 eV. The sphere's plasmon needs ε₁ near −3.5 and a small ε₂.", "From 4.39 eV to 5.49 eV, ε₁ is negative for one polarisation and positive for another, and that is the widest of several such stretches. But to count as hyperbolic it has to be larger in size than ε₂ in both, and no such range is 0.05 eV wide. Within that stretch it comes nearest at 5.12 eV, where ε is −0.57 + 5.8i along a, 0.22 + 6.8i along b and 0.48 + 6.4i along c.", "The remaining notes are on the crystal's structure and ground state.", "The crystal's relaxation began in space group Cm with 8 atoms in the primitive cell, and ended within 0.03 Å of the higher symmetry of space group Fmm2."]}, "run_times": {"this_property": ["r²SCAN single point with independent-particle optics (8 atoms, 8×8×8 k-mesh, 129 bands, k·p interpolation between the k-points): 6.4 min on 4 vCPUs (Intel Xeon)."]}}